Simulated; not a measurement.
{"material": "amorphous Ti₈₅Pb₁₅ oxide", "nominal_atomic_percent": {"O": 64.91, "Pb": 5.26, "Ti": 29.82}, "how_its_cells_were_made": "The learned potential PET-MAD-S 1.6 cooled 6 melts of about 101 atoms (starting temperature 3000 to 3200 K) at 67 to 71 K/ps, with its pressure corrected to DFT's, to 45% of their starting temperature, and then to 300 K in a few ps. VASP, in r²SCAN+rVV10 without spin, then relaxed each glass's atoms and volume at 0 K. Springs kept the hot anions from pairing. So fast a quench leaves more disorder than a real glass has, and the composition may really crystallise or unmix.", "cells": 6, "density": {"method": "The volume that VASP's r²SCAN+rVV10 gave after the learned potential's quench.", "known_error": "It was 4% from the measured density (root mean square) in 45 oxide glasses and dense films.", "g_per_cm3": 4.84}, "thermal_conductivity": {"method": "Calculated by the harmonic theory of Allen and Feldman, in r²SCAN+rVV10 without spin, by our plane-wave PAW DFT code. That relaxed each cell's atoms again at its volume, to 0.003 eV/Å, and found its force constants by perturbation theory, at 500 eV and Γ. They were interpolated to 4×4×4 wavevectors, with the long-ranged forces of the Born charges. A mode's diffusivity sums its couplings to the others by the heat flux, and we gave that sum's delta function a Gaussian's standard deviation of 1.1 to 1.2 meV, which is four spacings of the lower half of the modes. The modes have Bose–Einstein statistics, and the structure is frozen at every temperature. Anharmonicity, the long free paths of sound waves, any electrons' heat and a film's interfaces are left out.", "known_error": "It usually reads low, and it failed its check on films. For about 55 bulk oxide glasses at room temperature, it gave a median 0.8 of the measured value, and 0.65 to 1.1 for eight in ten. About a quarter of those were measured as diffusivities, which we multiplied by our own heat capacities. For 19 oxide and nitride films the median was 0.8 too, but that range was 0.5 to 1.6, and it predicted the changes between one laboratory's films no better than assuming none. In–Zn and In–Ga–Zn oxides read 0.45 to 0.75, and no oxide of Hf or Zr could be checked. Other temperatures are nearly unchecked, and the cold values can be much lower still, as Si₃N₄'s was at 100 K.", "numerical_tests": "In tests on three to fourteen oxide cells each, other k-points, a higher cutoff or HSE06 moved the value at 300 K by under 2%. Twice the atoms moved Al₂O₃'s by 2%, and SiO₂'s by −1 ± 8%. VASP's force constants, with our own sum, agreed within 3% in two cells.", "cautions": ["Some of these results are doubtful; see the notes after them."], "at_300_k_w_per_m_k": 0.995, "its_standard_error_over_the_cells": 0.03, "by_cell_at_300_k_w_per_m_k": {"1": 0.956, "2": 0.888, "3": 0.974, "4": 1.11, "5": 1.01, "6": 1.03}, "thermal_diffusivity_at_300_k_mm2_per_s": 0.393, "by_temperature_w_per_m_k": {"100 K": 0.439, "150 K": 0.651, "200 K": 0.806, "250 K": 0.916, "300 K": 0.995, "400 K": 1.09, "500 K": 1.15, "600 K": 1.18}, "notes_on_the_results": {"cautions": ["In cells 3 and 4, some interpolated modes away from Γ are imaginary, and are left out."]}}, "minimum_thermal_conductivity": {"method": "Cahill and Pohl's formula, for comparison, with the speeds of sound from Voigt's averages of VASP's r²SCAN+rVV10 elastic constants. For those a learned potential proposed how the ions follow a strain.", "known_error": "For about 75 oxides and nitrides, the value at 300 K was a median 1.0 times the measured one, and 0.7 to 1.6 for eight in ten. Such cells' Young's moduli average about a fifth under the measured ones, so the speeds are probably a tenth low.", "longitudinal_and_transverse_speeds_km_per_s": [5.42, 2.78], "at_300_k_w_per_m_k": 1.0, "at_high_temperature_w_per_m_k": 1.2}, "thermodynamics": {"method": "Our harmonic sums over the same r²SCAN+rVV10 modes of our DFT code, at constant volume.", "known_error": "They weren't checked against measurements. They leave out anharmonicity, expansion, the glass transition and the configurational entropy.", "heat_capacity_j_per_g_k": {"100 K": 0.206, "150 K": 0.318, "200 K": 0.407, "250 K": 0.473, "300 K": 0.522, "400 K": 0.585, "500 K": 0.621, "600 K": 0.643}, "vibrational_entropy_at_300_k_j_per_k_and_mole_of_atoms": 19.3, "zero_point_energy_mev_per_atom": 70.4}, "vibrations": {"method": "Our sums over the same harmonic r²SCAN+rVV10 modes and Allen–Feldman diffusivities of our DFT code, with the cells pooled. A participation ratio is 1 where all atoms share a mode's energy equally.", "known_error": "They weren't checked against measurements. In four cells of various glasses, VASP's wavenumbers agreed within about 5 cm⁻¹ (root mean square). So small a cell describes the lowest band poorly, and overstates a localised mode's participation ratio.", "columns": ["per cent of the modes", "their mean diffusivity in mm²/s", "per cent of the conductivity at 300 K", "their mean participation ratio at Γ", "per cent of the infrared intensity at Γ, by the Born charges of every cell"], "by_wavenumber_per_cm": {"0 to 50": [2.5, 0.509, 4.3, 0.05, 0.2], "50 to 100": [6.5, 0.39, 8.5, 0.16, 1.3], "100 to 150": [7.0, 0.507, 11.8, 0.43, 2.3], "150 to 200": [8.3, 0.47, 12.6, 0.45, 3.6], "200 to 250": [8.7, 0.437, 11.8, 0.46, 7.1], "250 to 300": [9.0, 0.417, 11.1, 0.46, 9.4], "300 to 350": [8.2, 0.392, 9.0, 0.46, 9.6], "350 to 400": [7.4, 0.369, 7.2, 0.44, 10.0], "400 to 450": [7.2, 0.336, 6.0, 0.41, 9.8], "450 to 500": [6.6, 0.315, 4.7, 0.38, 10.2], "500 to 550": [6.1, 0.303, 3.8, 0.37, 9.9], "550 to 600": [5.3, 0.29, 2.9, 0.35, 8.5], "600 to 650": [4.5, 0.279, 2.1, 0.32, 5.9], "650 to 700": [2.7, 0.256, 1.0, 0.29, 4.1], "700 to 750": [2.4, 0.317, 1.0, 0.31, 2.0], "750 to 800": [2.8, 0.309, 1.1, 0.26, 2.5], "800 to 850": [2.5, 0.265, 0.7, 0.2, 1.5], "850 to 900": [1.4, 0.235, 0.3, 0.13, 1.1], "900 to 950": [0.8, 0.182, 0.1, 0.07, 0.9], "950 to 1000": [0.1, 0.009, 0.0, 0.05, 0.0]}}, "dielectric_response": {"method": "Perturbation theory in r²SCAN+rVV10 by our DFT code, on a shifted 2×2×2 mesh, with the ions' part from the harmonic modes at Γ. One soft mode can dominate that part in a cell, so these are medians over every cell.", "known_error": "These weren't themselves checked against measurements. In 356 oxide cells both constants were a median 2% above those of a method in VASP, whose static constant erred by about 25% against measured oxides. That one was 1.6 to 1.8 times too high for five of nine films with much La or Zr, and only 0.4 to 0.6 of the four highest measured constants, those of Nb₂O₅, SrTa₂O₆, LaLuO₃ and a bismuth borate.", "electronic_dielectric_constant": 5.47, "static_dielectric_constant": 33.2, "mean_born_charges_e": {"O": -2.68, "Pb": 3.44, "Ti": 5.23}}, "run_times": ["r²SCAN+rVV10 relaxation, perturbation theory with a field and Allen–Feldman sums in our DFT code, 6 runs (100 to 102 atoms): 546 to 717 s each on 16 vCPUs (AMD EPYC)."]}